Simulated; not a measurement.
{"fragment": "MoOCl4", "formula": "MoOCl4", "covered_by": "O*, 20 in the cell, or 14.8 a nm²", "face": "Mo₃Si(110)", "about": "Part of a network of reactions for the thermal atomic layer deposition of Mo3Si on itself. The slab was cut from the crystal at rev-vdW-DF2's lattice (a = 4.891 Å), and is 6.7 Å thick, with its lowest 44% of atoms held and Si outermost. In rev-vdW-DF2 it had the lowest surface energy of 15 endings of 5 low-index faces that aren't polar, each in its smallest cell, at chemical potentials midway between those of the film's equilibria with its two neighbouring solids. In rev-vdW-DF2's tests of this slab with Cl, CO and an adatom, a finer k-mesh than the energies' moved an energy of adsorption by up to 0.008 eV (0.5%), a wider cell (where the site was the same) by 0.005 eV (0.3%), and more held layers by 0.05 eV (3.1%), where the percentages are of those energies' mean size.", "method": "Plane-wave PAW DFT in our DFT code. rev-vdW-DF2 made the structures and vibrations, from starts that learned potentials proposed, and r²SCAN+rVV10, optB88-vdW and RPBE are single points on those structures. optB88-vdW is close kin to rev-vdW-DF2, so their agreement shows little. RPBE has no dispersion, so it binds large fragments too weakly, to the slab and to each other. A star marks what is adsorbed. Energies are electronic, with no zero-point energy unless they say so. PET-MAD ran with D3 dispersion. The slab is Mo48Si24, with its lowest 32 atoms held, in a cell of 1.35 nm² by 25 Å, with a dipole correction. Its k-mesh is 2×2 shifted for structures and 3×3 shifted for energies, which are extrapolated from a Gaussian smearing of 0.2 eV. Each energy had a search for lower electronic states. rev-vdW-DF2's also tested for a magnet, and the other methods have spin only where it found one. In a bond or a structure the slab's atoms are marked (s) and the layer's (l), and z is from the slab's highest atom under the layer alone. Atoms count as bonded within 1.22 times the sum of their covalent radii plus 0.1 Å, and hollows of different stacking aren't told apart. Wavenumbers are with the slab held still, so by the reduced mass the stretch of a bond to one of its atoms is too low, by up to about half where that atom is much the lighter. The layer is held still too, so the stretch of a heavy atom's bond to one of its light atoms can be several times too low. The layer's copies are spectators, and whatever the equation names is added to them. Every structure has that same count, which stay whole on the slab but are arranged anew, and its energy is taken against the layer alone, as its own search arranged it, which needn't be the lowest way. What is added can squeeze the spectators into the rest of a small cell, which can cost more than on a wide face at this coverage. Only a metal atom that is added, bare or in a complex, may bond to spectators, and not if one of its ligands is their like. Any other bond to one counts as another species, and so as another step. Whether such a layer would form, or last at a process's temperature, isn't tested here.", "the_layer_alone_in_rev-vdW-DF2": {"copies_by_their_bonds": {"O to 2 Mo and 1 Si": 14, "O to 1 Mo and 1 Si": 4, "O to 2 Si": 2}, "it_rebuilds_the_face": "It moves atoms of the slab by up to about 1.1 Å."}, "known_errors": ["Against 9 binding energies of H, O and small molecules on Ru, Rh and Ir, derived from measurements, the mean absolute error was 0.33 eV (29% of the mean size) in rev-vdW-DF2, 0.49 (43%) in r²SCAN+rVV10, 0.33 (29%) in optB88-vdW and 0.29 (25%) in RPBE. In rev-vdW-DF2, all of them were too strong. RPBE's error is mostly that of NH₃ and two alkanes, which it binds too weakly or not at all. In rev-vdW-DF2, 7 differences between them of over 0.2 eV (0.61 on average) were 25% off, and 100% had the right sign. So rev-vdW-DF2 missed our pass mark (0.2 eV and 25%, with differences under 50% off and 85% right in sign). Trends between faces are barely tested. No measured case had a halogen, a precursor or a large ligand, or was on Mo or a compound.", "In all 26 whole reactions that were checked against tabulated enthalpies (of metal halides, carbonyls and RuO₄), all four methods put the way from the gaseous precursor to the film too far uphill, by a mean 1.6 to 1.9 eV a molecule (47% to 57% of the mean size). Their spread doesn't show this error, and how it's shared among the steps is unknown.", "That check is of clean faces. Among spectators only two values were checked, water's binding among O on Ru and CO's barrier to burning among O on Rh (with 0.44 of a layer, against the measured 0.5), and the mean absolute error was 0.18 eV (20% of the mean size) in rev-vdW-DF2, 0.33 (37%) in r²SCAN+rVV10, 0.18 (21%) in optB88-vdW and 0.27 (30%) in RPBE. These are too few for a pass.", "A lower arrangement may exist. A fragment that is no step's reactant has seldom had such a start.", "Of 161 random states and tops on covered faces, a search twice as long from another seed found one lower by over 0.1 eV for 29 (18%), by 1.12 eV at most, and only a higher one for 25. It found one for 1 of the 2 that had none.", "In 14 random cases with no spin in the narrower cells, VASP's r²SCAN+rVV10 gave the saddles' heights over their two ends within 0.008 eV of this program's on average (1.0% of their mean size), and 0.04 eV at worst."], "search": "The learned potential PET-MAD relaxed 112 starts, and then 144 changes to the lowest. The starts brought the free molecule down onto the layer or into a hole in it, or took its poses from the clean face, so a lower form may lie behind a barrier. Some were set aside, as one of the slab's atoms left its site (16 starts); it bonded to a spectator (16 starts); two spectators came within bonding distance (14 starts); it broke up (6 starts). Another learned potential relaxed the lowest again. DFT relaxed 2 of the proposed structures.", "reaction": "MoOCl4(g) → MoOCl4*", "its_energy_eV": {"covered": {"rev-vdW-DF2": -0.5, "r²SCAN+rVV10": -0.61, "optB88-vdW": -0.69, "RPBE": 0.28, "range": "0.97 eV, 187% of their mean size (0.19 eV without RPBE)", "signs": "differ, but only by RPBE's"}, "clean": {"rev-vdW-DF2": -3.48, "r²SCAN+rVV10": -3.67, "optB88-vdW": -3.5, "RPBE": -1.64}}, "in_rev-vdW-DF2": {"bonded": "it lies clear of the slab", "bonded_on_the_clean_face": "Mo to 2 Mo and 1 Si; Cl to 1 Mo (×2); Cl to 1 Si; O to 1 Mo and 1 Si", "bonds_to_the_slab_Å": "none, and the nearest contact is 3.29 Å", "own_bonds_Å": {"Mo1–Cl2": 2.32, "Mo1–Cl3": 2.29, "Mo1–Cl4": 2.32, "Mo1–Cl5": 2.29, "Mo1–O6": 1.67}, "bader_charge_e": -0.09, "bader_charges_e": {"Mo1": 2.23, "Cl2": -0.43, "Cl3": -0.41, "Cl4": -0.43, "Cl5": -0.41, "O6": -0.64}, "work_function_eV": {"the_layer_alone": 6.33, "with_it": 6.42}, "wavenumbers_cm-1": "15 17 25 26 31 46 61 151 154 171 211 247 250 293 363 387 393 1012", "to_the_nearest_spectators_Å": ["O6–O(l) 2.91", "O6–O(l) 2.99", "Cl4–O(l) 3.23"], "structure_Å": "Mo1 0.00 0.00 3.66; Cl2 0.75 -2.12 3.10; Cl3 1.61 -0.01 5.29; Cl4 -2.05 -0.71 2.84; Cl5 -1.20 1.44 4.98; O6 0.61 0.97 2.46; O(l) 0.13 2.18 -0.14; O(l) 2.80 1.20 0.43; O(l) -1.32 0.21 -0.17"}, "notes": ["MoOCl4* is bound differently on the clean face (Mo to 2 Mo and 1 Si; Cl to 1 Mo (×2); Cl to 1 Si; O to 1 Mo and 1 Si), so the two faces' values are of unlike states."], "doubts": ["Some of these results are doubtful; see the notes after them."], "notes_on_the_results": {"doubts": ["MoOCl4*, with the layer, moves an atom of the slab by about 1.1 Å, so it doesn't simply lie on the face as that was cut.", "In rev-vdW-DF2 1 of 2 starts of MoOCl4* didn't stay as they were. The lowest of those became MoOCl3* + Cl*, 2.78 eV below the given state, which may be short-lived.", "On PET-MAD 31 of 112 starts of MoOCl4* broke up, so it may split where it reaches the slab, as most of those starts put it in a ready hole in the layer. Its state is only the lowest that stayed whole."]}, "run_times": ["a search for a fragment's layers with the learned potential PET-MAD (104 atoms): 3,660 s on 16 vCPUs (AMD EPYC).", "anneals by molecular dynamics, and relaxations with a learned potential, and not DFT (92 atoms): 104 s on one shared H100.", "relaxations with a learned potential, and not DFT, 2 runs (92 to 98 atoms): 1 to 2 s each on one shared H100.", "rev-vdW-DF2 relaxation of a slab in our DFT code, 6 runs (92 to 98 atoms): 96 to 403 s each on 16 vCPUs (AMD EPYC, Intel Xeon).", "rev-vdW-DF2 single point on a slab in our DFT code, with a search for lower electronic states, 4 runs (92 to 98 atoms): 25 to 2,165 s each on 16 vCPUs (AMD EPYC, Intel Xeon).", "a search for a fragment's poses with the learned potential PET-MAD (78 atoms): 909 s on 16 vCPUs (AMD EPYC).", "a search for a fragment's poses among spectators with the learned potential PET-MAD (98 atoms): 1,321 s on 16 vCPUs (AMD EPYC).", "r²SCAN+rVV10 single point on a slab in our DFT code, with a search for lower electronic states, 2 runs (92 to 98 atoms): 337 to 671 s each on 16 vCPUs (Intel Xeon).", "optB88-vdW single point on a slab in our DFT code, with a search for lower electronic states, 2 runs (92 to 98 atoms): 69 to 129 s each on 16 vCPUs (AMD EPYC, Intel Xeon).", "RPBE single point on a slab in our DFT code, with a search for lower electronic states, 2 runs (92 to 98 atoms): 102 to 143 s each on 16 vCPUs (Intel Xeon).", "rev-vdW-DF2 force constants of an adsorbate by finite differences in our DFT code (98 atoms): 762 s on 16 vCPUs (AMD EPYC)."]}